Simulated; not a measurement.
{"formula": "CsTlSnS3", "space_group": "P-1", "property": "relaxed structure and formation energy", "method": {"name": "r²SCAN+rVV10", "program": "our DFT code"}, "notes": ["A learned potential took the relaxation's first steps, and DFT finished it. No distortion of lower symmetry was looked for, except any that an order of spins or orbitals brings, so the crystal may be unstable against one.", "The values with spin–orbit coupling rest on a further run, with no atom moved. All the others leave it out. In our tests on six compounds, our DFT code and VASP differed by 0.01 eV per atom on average in the coupling's effect on the formation energy.", "The hull is built from a list of measured and predicted phases of these elements, in the same method. Most of those were relaxed by a learned potential and then loosely by DFT, which in a few left the potential's cell as it was.", "Without spin–orbit coupling, which lowers free atoms of Tl, Pb, Bi and Po, the cohesive energy is too high.", "A label such as S1 counts that element's sites, in the structure's order.", "The formation energy is relative to bcc Cs, hcp Tl, grey Sn and orthorhombic S₈.", "Our list of phases has no other structure of this formula, so none was compared.", "The gap in r²SCAN+rVV10 is typically 20 to 30% too narrow, by our tests."], "structure": {"cell": {"a": 7.035, "b": 7.435, "c": 8.817, "alpha": 75.19, "beta": 67.4, "gamma": 65.79}, "sites": [["Cs", "2i", 0.2159, 0.4302, 0.1722], ["Tl", "2i", 0.4173, 0.8024, 0.3853], ["Sn", "2i", 0.128, 0.9511, 0.8018], ["S", "2i", 0.164, 0.1911, 0.5716], ["S", "2i", 0.2547, 0.9821, 0.0163], ["S", "2i", 0.3001, 0.6206, 0.7388]], "relaxed_in": "r²SCAN+rVV10", "before_relaxation": {"source": "a guess, made by putting other elements into another crystal's structure, and relaxing or resizing it with learned potentials", "space_group": "P-1", "cell": {"a": 7.179, "b": 7.617, "c": 8.898, "alpha": 75.34, "beta": 66.87, "gamma": 65.62}, "sites": [["Cs", "2i", 0.2044, 0.4276, 0.1782], ["Tl", "2i", 0.4235, 0.7978, 0.3892], ["Sn", "2i", 0.1349, 0.9479, 0.8045], ["S", "2i", 0.176, 0.1802, 0.5749], ["S", "2i", 0.2472, 0.9828, 0.0219], ["S", "2i", 0.3076, 0.623, 0.7438]]}}, "values": {"formation_energy_eV_per_atom": -0.831, "energy_above_hull_meV_per_atom": 9, "cohesive_energy_eV_per_atom": 3.47, "band_gap_eV": 2.2, "gap_is_direct": false, "least_direct_gap_eV": 2.5, "density_g_per_cm3": 4.75, "volume_Å3_per_atom": 32.14, "magnetic_order": "none", "formation_energy_with_spin_orbit_eV_per_atom": -0.805, "band_gap_with_spin_orbit_eV": 2.17, "least_direct_gap_with_spin_orbit_eV": 2.41, "dimensions_of_bonding": 3, "is_polar": false, "nearest_neighbours_Å": {"Sn–S": 2.34, "Tl–S": 3.0, "Cs–S": 3.47}, "neighbours": {"Cs": "8 S at 3.47 to 4.07 Å [1 more S at 4.63 Å]", "Tl": "4 S at 3.00 to 3.19 Å [TlS₄, all to one side, with angles of 79 to 169°; 1 more S at 3.61 Å]", "Sn": "4 S at 2.34 to 2.47 Å [SnS₄ tetrahedron, angles 94 to 115°]", "S1": "1 Sn at 2.34 Å, 2 Tl at 3.13 and 3.19 Å and 2 Cs at 3.47 and 3.55 Å", "S2": "2 Sn at 2.46 and 2.47 Å (86° apart) and 3 Cs (1 at 3.79, 1 at 3.81 and 1 at 4.07 Å)", "S3": "1 Sn at 2.36 Å, 2 Tl at 3.00 and 3.16 Å and 3 Cs (1 at 3.57, 1 at 3.62 and 1 at 3.63 Å)"}, "shortest_distances_of_other_pairs_Å": {"Sn–Sn": 3.37, "Tl–Sn": 3.65}, "lowest_mixture_of_other_formulas": [{"formula": "Cs2SnS3", "space_group": "C2/m", "share_of_atoms": 0.5, "formation_energy_eV_per_atom": -1.16, "structure_is_by_analogy": true}, {"formula": "Tl2SnS3", "space_group": "Pnma", "share_of_atoms": 0.5, "formation_energy_eV_per_atom": -0.519, "structure_is_from": "our own calculations"}], "energy_above_that_mixture_meV_per_atom": 9}, "notes_on_the_results": {"notes": ["Through its 4 S, Tl shares edges with 2 Tl and 1 Sn, and corners with 2 Sn. Through its 4 S, Sn shares edges with 1 Tl and 1 Sn, and corners with 2 Tl. That count leaves out Cs.", "The Tl₂SnS₃ in the mixture lies 18 meV per atom below a measured form, which is in space group C2/m (COD 1540278).", "No moments survive from a start with parallel spins.", "The band gap is indirect, from the zone-boundary point k = (0.5, 0.5, 0.5) to a point near k = (0, 0.01, 0.34). The least direct gap lies at a point near k = (0.51, 0.43, 0.54). Here k is in the reciprocal axes of the conventional cell."], "on_the_method": {"known_error": "On compounds with a large volume per atom in our tests, it missed measured formation enthalpies by 0.06 eV per atom and volumes by 1.7% on average. Its competing phases and elements may have used any of our builds. Put on one zero, their energies agreed within 0.13 meV per atom in nine of ten, but about one magnetic run in fifty ended in another state."}}, "run_times": {"relaxation_and_ground_state": ["The learned potential PET-MAD, first guess at the structure, which DFT may not use (12 atoms): 14 s on 4 vCPUs (AMD EPYC).", "Our DFT code, r²SCAN+rVV10 single point (12 atoms, 36 k-points, spin-polarised): 21 s on 16 vCPUs (Intel Xeon).", "Our DFT code, r²SCAN+rVV10 single point (12 atoms, 18 k-points): 5 s on 4 vCPUs (AMD EPYC).", "Our DFT code, r²SCAN+rVV10 relaxation, 2 runs (12 atoms): 16 s (36 k-points, 8 steps) and 18 s (120 k-points, 2 steps) on 16 vCPUs (Intel Xeon).", "Our DFT code, r²SCAN+rVV10 single point with band energies, 3 runs (12 atoms, 36 k-points): from 8 s (bands at 105 k-points) to 11 s (bands at 30 k-points) on 16 vCPUs, summing to 28 s.", "Our DFT code, r²SCAN+rVV10+SOC single point with band energies (12 atoms, 18 k-points, bands at 15 k-points): 8 s on 16 vCPUs (AMD EPYC).", "Together these used 26 vCPU-minutes."]}}